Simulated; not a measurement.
{"series": "Defects on O's site in monoclinic HfO2, at a charge of +2, as scatterers of heat", "what_changes": "the guest", "about": "These values are gathered from the members' own records, and the series may have further members that aren't given here. A pair of members is compared in the methods that have both. The methods disagree on it if two put it in opposite orders, each by more than any stated margin, and it's otherwise too close to tell if one is within that margin. Signs are counted likewise. A percentage is null where the mean size is within the margin. Agreement between methods doesn't show that they're right.", "quantities": [{"quantity": "the thermal resistivity that 1e20 defects per cm³ add at 300 K, in m K/kW", "methods_and_checks": ["Each value is from VASP's force constants in that method, our T-matrix for one defect, and phono3py's Boltzmann equation, with our own sum over the three lowest branches. HSE06 and PBEsol take part of their force constants from r²SCAN, so the three aren't independent. Scattering by free carriers is left out, and for dopants that give them the measured added resistivity is typically four times r²SCAN's. For other impurities r²SCAN's is typically off by a factor of 1.6, either way. Both missed our pass mark of 1.5. Defects nearly always lower the conductivity, so the tally of signs says little here."], "members": [{"member": "a vacancy, at 4e (0.0523, 0.7422, 0.5209)", "r²SCAN": 19.1, "HSE06": 20.2, "PBEsol": 19.9}, {"member": "a vacancy, at 4e (0.4295, 0.1655, 0.6568)", "r²SCAN": 16.3, "HSE06": 16.6, "PBEsol": 16.0}], "agreement": {"all methods": {"on_each_member's_sign": {"agree": 2, "disagree": 0}, "on_each_pair's_order": {"agree": 1, "disagree": 0}}, "HSE06 against r²SCAN": {"on_each_member's_sign": {"agree": 2, "disagree": 0}, "on_each_pair's_order": {"agree": 1, "disagree": 0}, "mean_difference": 0.7, "mean_absolute_difference_as_percent_of_the_mean_size": 4.0, "mean_absolute_difference_in_changes_between_members_as_percent_of_their_mean_size": 28.6}, "PBEsol against r²SCAN": {"on_each_member's_sign": {"agree": 2, "disagree": 0}, "on_each_pair's_order": {"agree": 1, "disagree": 0}, "mean_difference": 0.25, "mean_absolute_difference_as_percent_of_the_mean_size": 3.1, "mean_absolute_difference_in_changes_between_members_as_percent_of_their_mean_size": 39.3}}}, {"quantity": "the fall in the conductivity, as a mean over directions, at 300 K with 1e20 defects per cm³, in per cent", "methods_and_checks": ["Each value is from VASP's force constants in that method, our T-matrix for one defect, and phono3py's Boltzmann equation, with our own sum over the three lowest branches. HSE06 and PBEsol take part of their force constants from r²SCAN, so the three aren't independent. Scattering by free carriers is left out, and for dopants that give them the measured added resistivity is typically four times r²SCAN's. For other impurities r²SCAN's is typically off by a factor of 1.6, either way. Both missed our pass mark of 1.5. Defects nearly always lower the conductivity, so the tally of signs says little here."], "members": [{"member": "a vacancy, at 4e (0.0523, 0.7422, 0.5209)", "r²SCAN": 19.9, "HSE06": 20.9, "PBEsol": 20.8}, {"member": "a vacancy, at 4e (0.4295, 0.1655, 0.6568)", "r²SCAN": 17.6, "HSE06": 17.8, "PBEsol": 17.5}], "agreement": {"margin": 1.0, "all methods": {"on_each_member's_sign": {"agree": 2, "disagree": 0}, "on_each_pair's_order": {"agree": 1, "disagree": 0}}, "HSE06 against r²SCAN": {"on_each_member's_sign": {"agree": 2, "disagree": 0}, "on_each_pair's_order": {"agree": 1, "disagree": 0}, "mean_difference": 0.6, "mean_absolute_difference_as_percent_of_the_mean_size": 3.2, "mean_absolute_difference_in_changes_between_members_as_percent_of_their_mean_size": 34.8}, "PBEsol against r²SCAN": {"on_each_member's_sign": {"agree": 2, "disagree": 0}, "on_each_pair's_order": {"agree": 1, "disagree": 0}, "mean_difference": 0.4, "mean_absolute_difference_as_percent_of_the_mean_size": 2.7, "mean_absolute_difference_in_changes_between_members_as_percent_of_their_mean_size": 43.5}}}]}